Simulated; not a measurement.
{"formula": "CePtBr6", "space_group": "C2/m", "property": "refractive index and optical absorption", "method": {"name": "r²SCAN+rVV10 by independent particles, moved to HSE06's gap, without excitons, local fields, phonons or spin–orbit coupling", "program": "dft", "known_error": "In our tests on 54 crystals with direct gaps over 1.2 eV, it missed the refractive index measured below the gap by 3% on average, while Abbe numbers were about a quarter too high, and absorption near the edge was often only half the measured."}, "notes": ["The onsets share the error of HSE06's gap. In our three tests on gaps that end in an empty f level, HSE06 without spin–orbit coupling lay 0 to 1.1 eV above the measured optical gap.", "Coordinates of k are in the reciprocal axes of the conventional cell.", "The remaining notes are on the crystal's structure and ground state.", "r²SCAN leaves the 4f electron of trivalent Ce at the Fermi level, which can make an insulator a metal. A partly filled 4f shell has several states in r²SCAN, and a calculation can end in one that is up to 0.1 eV per atom above the lowest.", "With spin–orbit coupling a gap in r²SCAN+rVV10 is usually too narrow, so it needn't be nearer the real one than the gap without."], "caution": "Some of these results are doubtful; see the notes after them.", "values": {"refractive_index_at_long_wavelengths": 2.22, "electronic_permittivity": 4.91, "refractive_index_at_589_nm": 2.68, "refractive_index_at_589_nm_by_polarisation": {"along b": 2.26, "at 16° from a": 2.52, "at 27° from c": 3.19}, "birefringence_at_long_wavelengths": 0.287, "birefringence_at_589_nm": 0.934, "abbe_number": null, "onset_of_direct_absorption_at_1_per_μm_eV": 1.62, "onset_above_band_gap_eV": 0.02, "onset_of_direct_absorption_at_10_per_μm_eV": 2.25, "direct_absorption_at_589_nm_per_μm": 4.6, "efficiency_of_an_ideal_solar_cell_0.5_μm_thick_by_direct_absorption_percent": 26.4}, "structure": {"cell": {"a": 7.028, "b": 11.042, "c": 6.751, "beta": 100.52}, "sites": [["Ce", "2a", 0, 0, 0], ["Pt", "2c", 0, 0, 0.5], ["Br", "4i", 0.3587, 0, 0.225], ["Br", "8j", 0.144, 0.1619, 0.7289]], "relaxed_in": "r²SCAN+rVV10", "starting_structure": "a calculated one from the Alexandria database"}, "ground_state": {"method": "r²SCAN+rVV10", "program": "dft", "energy_above_hull_meV_per_atom": 119, "magnetic_order": "none"}, "notes_on_the_results": {"notes": ["Every transition is moved up by 1.11 eV, which makes the least direct gap 1.62 eV, as in HSE06. That is also its band gap, to within 0.02 eV.", "The transition across r²SCAN+rVV10's least direct gap, at a point near k = (0.53, 0, 0.01), is weak: its Kane energy 2|p|²/m is 0.02 eV, as a mean over polarisations. No transition at that point up to 3.0 eV higher has a mean Kane energy of 1 eV.", "Some polarisation reaches 1 per μm at 1.62 eV, and at 2.19 eV all of them do, a spread of 0.57 eV. The first polarisation lies at 19° from c and the last along b, 90° apart. In between, the strongest absorption falls back to 0.81 per μm, at 2.03 eV.", "Up to 9 eV, the mean ε₂, smoothed by 0.1 eV, has 5 peaks, of which the lowest in energy and the most prominent are 0.53 at 1.7 eV, 2.7 at 2.8 eV, 3.9 at 4.6 eV and 4.6 at 6.4 eV.", "Light of 589 nm lies above the direct gap, so the index there is the real part of a complex one, which we haven't tested and which can change fast with the wavelength. The mean index doesn't rise from 656 nm to 486, where it is 2.40 and 2.22, so it has no Abbe number.", "Sunlight (AM1.5G) offers 25.3 mA/cm² above the band gap of 1.60 eV, of which a film 500 nm thick on a mirror, with no reflection at its front, absorbs 22.0. With only the radiative loss of a perfect absorber with that gap, a film's efficiency would be 26.4%. That is as uncertain as the absorption near the edge.", "The shift exceeds the gap that it corrects, so the strength of the absorption near the edge is uncertain. Local fields would lower the index and the absorption most for light polarised perpendicular to its chains. If p, d or f levels of Pt form a band edge, spin–orbit coupling mixes them, which can brighten a weak or forbidden transition, though not one that parity forbids, and can shrink the spread between polarisations. r²SCAN+rVV10 misplaces the f levels of Ce, so the transitions from or to them are unreliable.", "Spin–orbit coupling, which is left out, narrows the least direct gap by 0.16 eV, and may move the onsets by as much. The absorption at 589 nm could then be much stronger.", "The remaining notes are on the crystal's structure and ground state.", "In our tests on compounds of Rh, Ir, Pd, Pt or Au with oxygen or a halogen, so narrow a gap in r²SCAN+rVV10 was typically 45 to 65% narrower than HSE06's, which may itself be too wide.", "Its Ce comes out tetravalent, with no moment, which is doubtful in a compound without N, O, F or Cl: in our tests Ce was trivalent in all 30 such compounds that had a gap and a measured structure, though most of their formulas ask for that. So the real crystal, if it exists, may have moments on Ce, and then a narrower gap or none, whatever the method's usual error."]}, "run_times": {"this_property": ["HSE06 single point with band energies (8 atoms, 63 k-points, bands at 6 k-points): 3.6 min on 16 vCPUs (Intel Xeon).", "r²SCAN+rVV10 single point with independent-particle optics (8 atoms, 128 k-points, 64-point k-mesh for the optics, 98 bands, k·p interpolation between the k-points): 55 s on 4 vCPUs (Intel Xeon).", "r²SCAN+rVV10 single point with independent-particle optics (8 atoms, 128 k-points, 1 k-point for the optics, 31 empty bands): 80 s on 4 vCPUs (Intel Xeon).", "Together these used 67 vCPU-minutes."]}}